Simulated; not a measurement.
{"formula": "Os", "space_group": "P6_3/mmc", "property": "relaxed structure and ground state", "method": {"name": "revPBE+D3", "program": "dft", "in_general": "The crystal is relaxed with density functional theory in a plane-wave PAW code, using revPBE+D3, with spin. That is revPBE, a GGA functional, with the D3(BJ) correction for dispersion forces. DFT starts from a learned potential's guess (PET-MAD or PET-OMat) where that lies near the starting structure, and from the starting structure too where the guess goes far. A few collinear magnetic orders are tried wherever a moment survives, and the relaxation keeps the starting symmetry unless such an order lowers it. All this is at 0 K, for perfectly ordered crystals, without zero-point energy, spin–orbit coupling or a Hubbard U."}, "structure": {"cell": {"a": 2.728, "c": 4.312}, "sites": [["Os", "2c", "1/3", "2/3", 0.25]], "relaxed_in": "revPBE+D3", "starting_structure": "a measured one from the Crystallography Open Database", "before_relaxation": {"space_group": "P6_3/mmc", "cell": {"a": 2.734, "c": 4.32}, "sites": [["Os", "2c", "1/3", "2/3", 0.25]]}}, "values": {"volume_Å3_per_atom": 13.89, "density_g_per_cm3": 22.73, "formation_energy_eV_per_atom": 0.0, "band_gap_eV": 0.0, "magnetic_order": "none"}, "measured": ["Measured at an unlisted temperature: a = 2.734 Å and c = 4.320 Å (Zapiski Vserossijskogo Mineralogicheskogo Obshchestva 127, 41, 1998; COD 9017843). The relaxed volume is 0.6% smaller."], "notes_on_the_results": {"notes": ["Relaxed Os: space group P6_3/mmc, 2 atoms in the primitive cell, 13.89 Å³ per atom, 22.73 g/cm³", "Neighbours: Os has 12 Os (6 at 2.67 and 6 at 2.73 Å) [anticuboctahedron].", "Formation energy: 0.000 eV per atom, from hcp Os (space group P6_3/mmc).", "Magnetism: no moments. No lower state came from starting with parallel spins.", "Band gap (revPBE+D3): none, so it is a metal. The density of states at the Fermi level, averaged over about 0.1 eV, is 0.60 per eV per atom."]}, "run_times": {"this_calculation": ["revPBE+D3 single point, 3 runs (2 atoms): from 3 s (2,250 k-points, light settings) to 8 s (2,250 k-points, spin-polarised, light settings) on 4 vCPUs (Intel Xeon), summing to 15 s.", "revPBE+D3 relaxation, 2 runs (2 atoms): 15 s (3,888 k-points, 5 steps) and 25 s (9,216 k-points, 4 steps) on 4 vCPUs (Intel Xeon).", "revPBE+D3 single point with band energies (2 atoms, 1,764 k-points, bands at 502 k-points): 5 s on 4 vCPUs (Intel Xeon).", "s-dftd3, D3 dispersion energies at several volumes (2 atoms): 1 s on 4 vCPUs (AMD EPYC).", "Together these used 4.1 vCPU-minutes."]}}